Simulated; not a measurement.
{"formula": "Au2In3Ga", "space_group": "P-4m2", "property": "orbital make-up of the electronic states", "method": {"name": "r²SCAN, with Löwdin's projections of the states", "program": "our DFT code", "known_error": "In our tests on 61 crystals, our DFT code and VASP agreed within 0.05 eV on a centre and 1 point on a share nine times in ten, but another choice of orbitals often changes a share by 10 to 60% of itself, and typically moves a centre by 0.1 eV, or by 0.3 for an early metal's d and 0.7 for a metal's p."}, "notes": ["Our DFT code projects the states on free atoms' orbitals, made orthogonal by Löwdin's method, and our own script averages over energy, so counts and shares are approximate.", "A shell's centre is the mean energy of the middle 80% of its filled states, over all its element's atoms, and its marks are the means around their 10% and 90% points. Its count includes its share of the bonds, so a formally empty shell has one too.", "Energies are from the Fermi level, and states are counted down to −12 eV, or −17 for In 5s, In 5p, Ga 4s and Ga 4p. A shell may have gaps between its marks, so its centre is a mean and needn't be a level. Weight in a distant band can pull a mark far out, and the centre too.", "Densities of states are of both spins, and are converged to about 5%, except beside narrow peaks and in dips. Those at the Fermi level are averaged over about 0.1 eV, so beside a steep edge they take in its tail.", "The rest of the states lies in shells that aren't named, such as most elements' outer s, or in no orbital, as between the atoms. Most metals' empty p shells aren't projected on, so their neighbours' counts and shares take in part of that weight.", "These states are calculated without spin–orbit coupling, which would split Au 5d and In 5p."], "structure": {"cell": {"a": 4.575, "c": 6.477}, "sites": [["Au", "2g", 0, 0.5, 0.2598], ["In", "1a", 0, 0, 0], ["In", "1b", 0.5, 0.5, 0], ["In", "1c", 0.5, 0.5, 0.5], ["Ga", "1d", 0, 0, 0.5]], "relaxed_in": "r²SCAN", "starting_structure": "a calculated one from the Open Quantum Materials Database"}, "values": {"filled_shells": {"Au 5d": {"electrons_per_atom": 9.5, "centre_eV": -5.4, "lower_mark_eV": -6.5, "upper_mark_eV": -4.3}, "In 5s": {"electrons_per_atom": 1.2, "centre_eV": -5.64, "lower_mark_eV": -9.0, "upper_mark_eV": -1.3}, "In 5p": {"electrons_per_atom": 2.0, "centre_eV": -3.74, "lower_mark_eV": -8.0, "upper_mark_eV": -0.6}, "Ga 4s": {"electrons_per_atom": 1.3, "centre_eV": -5.85, "lower_mark_eV": -9.0, "upper_mark_eV": -1.2}, "Ga 4p": {"electrons_per_atom": 2.0, "centre_eV": -3.46, "lower_mark_eV": -7.6, "upper_mark_eV": -0.6}}, "states_at_the_fermi_level_per_eV_per_atom": 0.3, "mean_states_per_eV_per_atom_in_ranges_from_the_fermi_level": {"−1.5 to 0 eV": 0.36, "−0.3 to 0 eV": 0.33, "0 to 0.3 eV": 0.31, "0 to 1.5 eV": 0.3}, "shares_at_the_fermi_level_percent": {"In 5p": 48, "Ga 4p": 18, "In 5s": 13, "Au 5d": 7, "Ga 4s": 5, "the rest": 9}, "states_at_the_fermi_level_per_eV_per_atom_of_its_element": {"Au 5d": 0.065, "In 5s": 0.076, "In 5p": 0.29, "Ga 4s": 0.089, "Ga 4p": 0.33}}, "ground_state": {"method": "r²SCAN", "program": "our DFT code", "energy_above_hull_meV_per_atom": 23, "magnetic_order": "none"}, "notes_on_the_results": {"notes": ["Within 1.5 eV of the Fermi level the density of states, per eV and atom and averaged over about 0.1 eV, is highest (0.40) at the lower end of that range. Within 1.5 eV of the Fermi level it is lowest (0.26) at +0.95 eV."]}, "run_times": {"this_property": ["Our DFT code, r²SCAN single point with density of states (6 atoms, 384 k-points, 1,960-point k-mesh for the density of states): 88 s on 4 vCPUs (AMD EPYC)."]}}